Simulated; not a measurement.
{"formula": "Pd3Au2Bi", "space_group": "P-3m1", "property": "relaxed structure and formation energy", "method": {"name": "r²SCAN", "program": "dft", "known_error": "On alloys and other crystals with few anions or none in our tests, it missed measured formation enthalpies by 0.05 eV per atom and volumes by 1.5% on average. Its competing phases and elements may have used one too. Put on one zero, their energies agreed within 0.13 meV per atom in nine of ten, but about one magnetic run in fifty ended in another state."}, "notes": ["A learned potential took the relaxation's first steps, and DFT finished it. No distortion of lower symmetry was looked for, except any that an order of spins or orbitals brings, so the crystal may be unstable against one.", "The values with spin–orbit coupling rest on a further run, with no atom moved. All the others leave it out. In our tests on four compounds of Pb, formation energies lay 0.12 eV per atom below measured enthalpies on average without the coupling, and 0.03 below with it.", "The hull is built from a list of measured and predicted phases of these elements, in the same method. Most of those were relaxed by a learned potential and then loosely by DFT, which in a few left the potential's cell as it was.", "In our tests the cohesive energies of 22 transition metals missed by 0.4 eV per atom on average, and a compound carries its elements' errors in proportion.", "Without spin–orbit coupling, which lowers free atoms of Tl, Pb, Bi and Po, the cohesive energy is too high.", "The states at the Fermi level are averaged over about 0.1 eV.", "A label such as Pd1 counts that element's sites, in the structure's order.", "Our list of phases has no other structure of this formula, so none was compared."], "values": {"formation_energy_eV_per_atom": -0.166, "energy_above_hull_meV_per_atom": 20, "cohesive_energy_eV_per_atom": 3.74, "band_gap_eV": 0.0, "states_at_fermi_level_per_eV_per_atom": 0.4, "unenhanced_sommerfeld_coefficient_mJ_per_K2_per_mol_of_atoms": 0.95, "density_g_per_cm3": 14.58, "volume_Å3_per_atom": 17.5, "magnetic_order": "none", "formation_energy_with_spin_orbit_eV_per_atom": -0.127, "band_gap_with_spin_orbit_eV": 0.0, "states_at_fermi_level_with_spin_orbit_per_eV_per_atom": 0.41, "dimensions_of_bonding": 3, "is_polar": false, "nearest_neighbours_Å": {"Pd–Au": 2.76, "Pd–Bi": 2.82}, "neighbours": {"Pd1": "6 Au at 2.80 Å, 2 Bi at 2.82 Å and 6 Pd at 3.30 Å", "Pd2": "5 Au (1 at 2.76, 1 at 2.88 and 3 at 2.90 Å), 3 Bi at 2.82 Å and 6 Pd (3 at 3.21 and 3 at 3.30 Å)", "Au": "8 Pd at 2.76 to 2.90 Å, 3 Au at 3.14 Å and 3 Bi at 3.34 Å", "Bi": "8 Pd at 2.82 Å and 6 Au at 3.34 Å"}, "lowest_mixture_of_other_formulas": [{"formula": "Pd5Bi2", "space_group": "C2/m", "share_of_atoms": 0.486, "formation_energy_eV_per_atom": -0.256, "structure_is_from": "the Materials Project"}, {"formula": "Pd3Au8", "space_group": "C2/m", "share_of_atoms": 0.458, "formation_energy_eV_per_atom": -0.099, "structure_is_from": "Alexandria"}, {"formula": "PdBi", "space_group": "P6_3/mmc", "share_of_atoms": 0.056, "formation_energy_eV_per_atom": -0.298, "structure_is_from": "the Materials Project"}], "energy_above_that_mixture_meV_per_atom": 20}, "structure": {"cell": {"a": 4.638, "c": 5.636}, "sites": [["Pd", "1a", 0, 0, 0], ["Pd", "2d", "1/3", "2/3", 0.3431], ["Au", "2d", "1/3", "2/3", 0.8541], ["Bi", "1b", 0, 0, 0.5]], "relaxed_in": "r²SCAN", "before_relaxation": {"source": "a calculated one from the Alexandria database", "space_group": "P-3m1", "cell": {"a": 4.669, "c": 5.726}, "sites": [["Pd", "1a", 0, 0, 0], ["Pd", "2d", "1/3", "2/3", 0.3384], ["Au", "2d", "1/3", "2/3", 0.8504], ["Bi", "1b", 0, 0, 0.5]]}}, "notes_on_the_results": {"notes": ["The formation energy is relative to fcc Pd (ferromagnetic in r²SCAN, unlike the real metal; the moments lower it by about 10 meV per atom), fcc Au and rhombohedral Bi.", "The relaxed crystal is itself among the listed phases, one from Alexandria.", "No lower state came from starting with parallel spins."]}, "run_times": {"relaxation_and_ground_state": ["The learned potential PET-MAD, first guess at the structure, which DFT may not use (6 atoms): 16 s on 4 vCPUs (Intel Xeon).", "r²SCAN single point, 5 runs (6 atoms): from 5 s to 12 s (both of those: 448 k-points, spin-polarised, light settings) on 4 vCPUs, summing to 43 s.", "r²SCAN relaxation, 2 runs (6 atoms): 12 s (448 k-points, 5 steps) and 22 s (972 k-points, 4 steps) on 4 vCPUs (Intel Xeon).", "r²SCAN single point with band energies (6 atoms, 525 k-points, bands at 231 k-points): 10 s on 4 vCPUs (AMD EPYC 9R45).", "r²SCAN single point with density of states (6 atoms, 240 k-points, 1,920-point k-mesh for the density of states): 11 s on 4 vCPUs (Intel Xeon 6975P-C).", "r²SCAN+SOC single point with density of states (6 atoms, 240 k-points, 1,920-point k-mesh for the density of states): 3 s on one H100 GPU.", "Together these used 7.6 vCPU-minutes and 3 s of an H100."]}}